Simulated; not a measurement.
{"formula": "In2Se3", "space_group": "Imm2", "property": "point defect", "of": {"defect": "Se on In's site"}, "method": {"name": "HSE06 supercell at one k-point, with the atoms held where r²SCAN+rVV10 left them after a search in PBEsol, and corrected for its size", "program": "VASP 6.6.1, with our DFT code for the band gap and the permittivities, and pydefect 0.10.1 for the correction", "known_error": "This sort of defect wasn't checked systematically, but donors' levels deeper than 0.1 eV were 0.3 eV from measured ones on average, and anion vacancies' 0.5 eV; it binds localised holes less deeply than our study in r²SCAN, by up to 2 eV in the widest gaps."}, "notes": ["Charges from +3 to −1 were calculated, in a supercell of 50 atoms whose images lie 12.3 Å apart. There, at one mean-value k-point, away from Γ, VASP relaxed 18 defect structures with PBEsol, and then, with r²SCAN+rVV10, the best at each charge that the defect held. A relaxation stops, often at its first step in the second functional, once it is predicted to gain under 4 meV more in the first or 8 meV in the second, and that gain is counted. One that runs out of steps may have up to 50 meV left. The size correction (after Kumagai and Oba) uses a static permittivity of 9.5 to 16.2 by axis.", "Only the nearest neighbours are listed, so longer bonds may be left out."], "caution": "Some of these results are doubtful; see the notes after them.", "values": {"host_band_gap_eV": 1.13, "stable_charges": [1, 0, -1], "transition_levels": [{"charges": "+1/0", "above_valence_band_eV": 0.17, "below_conduction_band_eV": 0.96}, {"charges": "0/-1", "above_valence_band_eV": 0.36, "below_conduction_band_eV": 0.78}]}, "structure": {"cell": {"a": 4.084, "b": 12.31, "c": 5.777}, "sites": [["In", "4d", 0, 0.1584, 0], ["Se", "2a", 0, 0, 0.2767], ["Se", "4d", 0, 0.3473, 0.2102]], "relaxed_in": "r²SCAN+rVV10", "starting_structure": "a guess, made by putting other elements into another crystal's structure, and relaxing or resizing it with learned potentials"}, "ground_state": {"method": "r²SCAN+rVV10", "program": "our DFT code", "energy_above_hull_meV_per_atom": 14, "magnetic_order": "none"}, "notes_on_the_results": {"notes": ["VASP then ran HSE06 on four of the defect's structures and on the perfect cell, with the atoms held. Those are the states that were stable in r²SCAN or might become so, and the hybrid hasn't tested any other charge. The valence-band top is the perfect cell's highest level, moved by r²SCAN's step from its k-point to the true top, and the gap of 1.1 eV is HSE06's by our DFT code.", "As the Fermi level rises through the gap, the defect's charge goes from +1 to 0, then −1. (+1/0) lies 0.17 eV above the valence-band top and 0.96 eV below the conduction-band bottom. (0/−1) lies 0.36 eV above the valence-band top and 0.78 eV below the conduction-band bottom.", "Counting from the valence-band top, the study from r²SCAN+rVV10's energies, in the same gap, has (+1/0) unsettled at 0.16 eV; (0/−1) at 0.47 eV. That study's energy at a charge of 0 isn't plain r²SCAN's, whose self-interaction tends to spread a carrier. The trapped hole's energy is taken from its orbital, as calculated in the same structure without that carrier.", "At a charge of +1, it has 4 Se at 2.34 to 2.84 Å, where In had 4 Se at 2.52 to 2.64 Å. At a charge of 0, with one unpaired electron and 85% of the atoms' spin on two Se, it has 3 Se at 2.32 to 2.76 Å, where In had 4 Se at 2.52 to 2.64 Å (of which 1 Se is now 3.11 Å away), and lies 0.6 Å off the site. At a charge of −1, it has 3 Se at 2.34 to 2.72 Å, where In had 4 Se at 2.52 to 2.64 Å (of which 1 Se is now 3.54 Å away), and lies 0.9 Å off the site.", "With self-interaction taken out, the study in r²SCAN traps a hole 0.47 eV from the valence-band top, at a charge of 0. Methods can differ by half an eV or more on such a carrier, even on one structure.", "The charge 0 is stable by only 0.09 eV, which is within this method's error, so it may not be stable at all.", "The remaining notes are on the crystal's structure and ground state.", "The crystal lies 14 meV per atom above another structure of this formula, one built by analogy with a form of In₂S₃, in space group I4_1/amd.", "Another structure of this formula, a measured one (COD 2106380) in space group P6_1, lies 10 meV per atom below the crystal.", "At its size, the gap in r²SCAN+rVV10 is typically 20 to 40% too narrow, by our tests, and can be under half the real one."]}, "run_times": {"this_property": ["Our DFT code, r²SCAN single point, 2 runs (5 atoms): 4 s (64 k-points) and 12 s (243 k-points) on 4 vCPUs.", "Our DFT code, r²SCAN single point with band energies, 2 runs (5 atoms, 144 k-points): 8 s (bands at 8 k-points) and 21 s (bands at 163 k-points) on 4 vCPUs.", "Our DFT code, HSE06 single point with band energies (5 atoms, 135 k-points, bands at 1 k-point): 65 s on 16 vCPUs (Intel Xeon).", "Our DFT code, r²SCAN single point with band energies (5 atoms, 135 k-points, bands at 4 k-points): 9 s on 4 vCPUs (Intel Xeon).", "Our DFT code, r²SCAN DFPT Γ-point phonons, permittivity and Born charges with their ground state (5 atoms, 243 k-points, further k-points of its own for the field's response): 67 s on 16 vCPUs (Intel Xeon).", "pydefect, finite-size charge corrections, 24 runs: 2 to 5 s each on 4 vCPUs, summing to 58 s.", "Its runs, timed or not, include those on the perfect crystal, and the semilocal search for the defect's structures."]}}